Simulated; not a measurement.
{"material": "amorphous SiO₂/largely crystalline HfO₂ with an oxide layer of 50% Rb and 50% Sr, at 10.9×10¹⁴ cations/cm²", "family": "thinner and thicker dipole layers between amorphous silica and largely crystalline hafnia", "design": {"dopant": "Rb", "codopant": "Sr", "share": 50, "cations": 12}, "added_cations_1e14_per_cm2": {"Rb": 5.44, "Sr": 5.44}, "method": "Learned potentials made this structure. NEP89 quenched the two films, and PET-MAD relaxed them, and then, with every mass set to 25 u, melted the middle of the stack at 5000 K, held it at 3200 K for 4.5 ps, cooled it to 1400 K in 9 ps and then to 100 K, and relaxed it. r²SCAN at 500 eV (PAW, Γ point, dipole correction) then relaxed it for up to 12 steps, towards 0.12 eV/Å. Atoms tagged 0 stayed where the potentials put them, and those tagged 2 moved as one body. The undoped stacks' and crystalline oxides' values were calculated beforehand in the DFT code, with the same PAW files. A threshold shift is the vacuum step of a blank, which is the same stack with a layer of HfO₂, less this stack's. The blank's layer has as many cations as this one. What HSE06 adds to the blank is taken from a blank with eight. No cell was tested for whether bonds still join the silica to the hafnia.", "check_against_measurements": "At this dose the method failed its check. With La, Al and Y, mean shifts from the blank were 0.37 V off, where predicting no shift gives 0.29, though the three came out in the measured order. From the stack with no layer, which wasn't the check's zero, they were 0.20 V off. The measured values were interpolated or scaled from other doses, and the other elements and quantities are unchecked at this one. No measured shift was compared for Rb. Measured with Sr alone, in other stacks: the most negative of five caps of unknown dose (Kirsch et al., Applied Physics Letters, 2008), whose shifts were 0.25 to 0.6 V in size (Sivasubramani et al., VLSI Symposium 2007).", "limits": "There is no silicon channel, gate metal or fixed charge, and the layer was put at the interface by hand. The potentials have no explicit long-range electrostatics. PET-MAD's energies favour large dipoles more than r²SCAN's do, so it probably exaggerates differences between layers. The slab's free faces can set its gap. The melt's height is fixed by an assumed volume for each oxide, which the added thickness mostly repeats.", "note": "This is one small glass. Its step scatters from glass to glass by 0.6 to 1.2 V, depending on the layer, so only the mean of many is a prediction. A state's shares are as the DFT code divides it among the atoms, and another division would give other shares.", "zero_of_the_shifts": "The blank only adds HfO₂ to HfO₂, which should shift nothing, yet its vacuum step lies 0.41 ± 0.05 V from that of the stack with no layer, for an unknown cause. So the zero of these shifts is unsure by about that much, and those from the blank were mostly more negative than the measured ones.", "threshold_shift_of_all_cells_V": {"mean": -2.36, "standard_error": 0.113, "cells": 120, "mean_from_the_stack_with_no_layer": -1.944}, "r2SCAN": {"vacuum_step_hafnia_less_silica_eV": 0.685, "slab_gap_eV": 3.41, "highest_filled_state_shares": {"O": 0.94, "Si": 0.0, "Hf": 0.04, "Rb": 0.0, "Sr": 0.02}, "lowest_empty_state_shares": {"O": 0.65, "Si": 0.26, "Hf": 0.0, "Rb": 0.07, "Sr": 0.02}, "threshold_shift_V": -1.936, "largest_force_left_eV_per_angstrom": 0.08, "dopants": {"Rb": {"effective_coordination_number": 5.14, "oxygen_bond_angstrom": 2.957, "share_of_its_oxygens_on_Si": 0.67, "share_of_its_oxygens_on_Hf": 0.33}, "Sr": {"effective_coordination_number": 5.09, "oxygen_bond_angstrom": 2.498, "share_of_its_oxygens_on_Si": 0.34, "share_of_its_oxygens_on_Hf": 0.69}}, "Si_O_Si_bridges": 45, "oxygens_on_one_Si": 7, "O_O_bonds": 0}, "structure_from_the_learned_potentials": {"cell_angstrom": [10.5, 10.5, 31.0], "elements": "O O O O Si O O Si Si Si O O Si O O O O Si Si O O O O O Si Si O Si O O O O O Si Si Si O Si Si Si Si O O O O O O Si O O O O O O O O O O Si Si Si O O Si O O Si O O O Si O O O Hf O O Hf O O O Hf O O Hf O Hf Hf O O O O Hf Hf Hf O O O Hf Hf O O O O O O O Hf Hf Hf Hf O O Hf Hf O O O O Hf O O Hf Hf O Hf O Hf O O O Hf O O O O O O Hf O O O O O Rb O O O O O Rb Sr Sr Rb Sr Sr Sr O Rb O Sr O Rb O Rb", "tags": "010010111110011101101110100110101000000001110010011010100001000001101110212112121222212221121112211222222211111112221111121121121212121222221211111111111111111111111", "positions_angstrom": [[6.782, 2.084, 7.627], [8.32, 8.32, 10.99], [2.41, 1.189, 8.424], [6.141, 0.869, 5.387], [3.461, 9.026, 15.115], [6.708, 7.78, 6.656], [4.944, 8.715, 14.312], [10.166, 0.848, 11.796], [0.025, 5.534, 9.874], [5.857, 8.69, 12.992], [2.768, 3.48, 12.449], [4.824, 8.987, 5.508], [7.979, 6.825, 7.074], [5.145, 2.128, 12.313], [4.967, 5.936, 10.051], [5.65, 7.34, 12.125], [10.348, 5.186, 8.309], [2.144, 0.609, 10.004], [8.961, 7.3, 9.948], [9.706, 1.882, 8.03], [1.542, 2.182, 10.374], [9.815, 7.447, 13.033], [8.901, 5.658, 10.348], [5.014, 4.557, 7.824], [5.059, 0.834, 11.3], [10.426, 5.354, 6.694], [1.465, 5.712, 6.242], [2.216, 3.495, 10.907], [2.116, 9.44, 9.454], [2.702, 5.34, 8.519], [0.129, 7.185, 10.121], [10.083, 3.88, 6.137], [10.164, 2.102, 12.723], [9.359, 0.531, 8.864], [7.016, 2.098, 6.014], [4.957, 0.007, 6.115], [5.346, 5.989, 5.566], [6.513, 0.741, 8.484], [1.21, 9.049, 8.147], [5.143, 7.518, 6.175], [9.977, 2.309, 6.483], [7.426, 8.663, 13.456], [9.502, 10.058, 12.639], [1.051, 4.678, 10.749], [9.336, 6.486, 6.198], [7.905, 10.429, 8.503], [3.578, 0.555, 10.82], [2.366, 6.455, 7.392], [0.948, 1.643, 6.148], [5.632, 10.069, 12.147], [6.027, 1.104, 9.997], [7.331, 5.355, 7.263], [3.657, 8.211, 16.552], [8.602, 1.874, 5.674], [3.644, 3.691, 10.09], [1.222, 7.476, 7.938], [6.362, 3.542, 5.614], [3.753, 7.246, 7.038], [2.174, 0.802, 6.828], [4.607, 6.17, 11.661], [5.979, 4.816, 6.544], [10.334, 9.829, 8.423], [5.356, 10.391, 7.713], [4.13, 4.898, 9.14], [1.809, 9.721, 6.8], [2.2, 8.389, 14.351], [4.336, 3.443, 12.995], [3.577, 0.885, 6.008], [9.278, 0.994, 10.4], [3.383, 0.115, 15.279], [8.824, 8.59, 12.577], [8.545, 7.534, 8.393], [7.631, 5.626, 23.786], [9.624, 6.875, 21.914], [2.379, 6.745, 24.083], [2.278, 6.975, 21.908], [8.019, 1.478, 19.804], [9.381, 1.493, 24.084], [9.152, 4.018, 21.315], [7.629, 8.152, 23.594], [9.227, 4.714, 18.313], [4.129, 4.161, 25.183], [4.121, 2.904, 23.6], [5.88, 8.117, 25.546], [2.379, 1.496, 24.084], [5.92, 4.386, 18.373], [5.881, 6.743, 24.078], [4.129, 9.41, 25.181], [2.382, 5.311, 25.613], [9.801, 10.072, 17.814], [0.49, 7.044, 19.687], [0.626, 8.151, 23.597], [9.741, 0.289, 19.594], [2.511, 0.546, 20.225], [2.338, 5.9, 19.755], [5.883, 5.309, 25.606], [0.628, 2.902, 23.602], [2.391, 2.086, 21.925], [4.378, 3.083, 21.456], [5.881, 1.494, 24.083], [9.38, 2.866, 25.554], [2.377, 8.118, 25.552], [5.88, 0.058, 25.609], [2.381, 0.06, 25.61], [4.129, 0.379, 23.791], [7.629, 2.902, 23.599], [3.912, 4.887, 20.562], [9.52, 5.631, 20.145], [7.692, 2.575, 21.471], [0.494, 2.926, 21.504], [3.922, 8.27, 21.465], [5.518, 7.106, 18.475], [1.001, 9.674, 19.865], [0.63, 9.407, 25.181], [7.63, 9.406, 25.18], [9.381, 0.056, 25.611], [5.548, 6.935, 21.755], [2.547, 9.716, 21.764], [5.119, 9.451, 20.312], [7.543, 4.274, 17.265], [9.397, 9.46, 21.038], [7.63, 0.377, 23.792], [4.643, 8.965, 18.309], [5.842, 5.742, 19.966], [9.379, 8.115, 25.549], [0.571, 8.313, 21.409], [6.273, 3.967, 21.015], [7.632, 4.16, 25.179], [5.875, 1.681, 21.99], [9.379, 5.309, 25.608], [3.119, 10.334, 18.463], [0.63, 4.158, 25.186], [3.96, 2.021, 19.889], [5.879, 2.869, 25.551], [7.711, 6.428, 19.951], [0.63, 0.375, 23.791], [0.632, 5.624, 23.792], [2.379, 2.868, 25.556], [9.382, 6.743, 24.079], [4.121, 8.154, 23.597], [9.484, 1.604, 22.009], [4.129, 5.628, 23.792], [4.426, 3.384, 14.568], [0.971, 4.508, 20.38], [7.872, 8.173, 16.792], [1.049, 0.097, 11.272], [5.129, 4.775, 12.397], [0.754, 1.705, 19.865], [5.885, 10.097, 17.328], [7.156, 2.498, 16.571], [1.369, 5.578, 13.963], [7.324, 8.553, 21.245], [1.574, 8.331, 11.973], [0.623, 0.61, 14.935], [5.521, 1.162, 15.232], [5.965, 1.598, 18.6], [4.601, 5.772, 16.605], [2.488, 5.541, 17.872], [7.812, 5.324, 13.427], [3.202, 7.746, 19.613], [1.363, 8.591, 17.816], [3.098, 6.487, 11.922], [7.449, 3.453, 10.204], [7.064, 5.583, 15.96], [1.058, 3.258, 17.643]]}, "structure_after_r2SCAN": {"cell_angstrom": [10.5, 10.5, 31.0], "elements": "O O O O Si O O Si Si Si O O Si O O O O Si Si O O O O O Si Si O Si O O O O O Si Si Si O Si Si Si Si O O O O O O Si O O O O O O O O O O Si Si Si O O Si O O Si O O O Si O O O Hf O O Hf O O O Hf O O Hf O Hf Hf O O O O Hf Hf Hf O O O Hf Hf O O O O O O O Hf Hf Hf Hf O O Hf Hf O O O O Hf O O Hf Hf O Hf O Hf O O O Hf O O O O O O Hf O O O O O Rb O O O O O Rb Sr Sr Rb Sr Sr Sr O Rb O Sr O Rb O Rb", "tags": "010010111110011101101110100110101000000001110010011010100001000001101110212112121222212221121112211222222211111112221111121121121212121222221211111111111111111111111", "positions_angstrom": [[6.782, 2.084, 7.627], [8.487, 8.424, 10.952], [2.41, 1.189, 8.424], [6.141, 0.869, 5.387], [3.764, 9.146, 14.804], [6.708, 7.78, 6.656], [4.934, 8.346, 13.89], [10.188, 0.899, 11.769], [0.064, 5.532, 9.877], [6.025, 8.641, 12.768], [2.889, 3.572, 12.482], [4.824, 8.987, 5.508], [7.979, 6.825, 7.074], [5.216, 2.18, 12.248], [4.992, 5.976, 9.94], [5.934, 7.382, 11.757], [10.348, 5.186, 8.309], [2.187, 0.603, 10.019], [9.028, 7.326, 9.943], [9.706, 1.882, 8.03], [1.658, 2.184, 10.434], [10.01, 7.566, 12.992], [8.942, 5.683, 10.359], [5.014, 4.557, 7.824], [5.104, 0.85, 11.295], [10.426, 5.354, 6.694], [1.465, 5.712, 6.242], [2.28, 3.519, 10.966], [2.141, 9.438, 9.433], [2.702, 5.34, 8.519], [0.192, 7.176, 10.098], [10.083, 3.88, 6.137], [10.224, 2.207, 12.626], [9.359, 0.531, 8.864], [7.016, 2.098, 6.014], [4.957, 0.007, 6.115], [5.346, 5.989, 5.566], [6.513, 0.741, 8.484], [1.21, 9.049, 8.147], [5.143, 7.518, 6.175], [9.977, 2.309, 6.483], [7.53, 8.668, 13.38], [9.506, 10.177, 12.671], [1.096, 4.678, 10.748], [9.336, 6.486, 6.198], [7.905, 10.429, 8.503], [3.627, 0.494, 10.832], [2.366, 6.455, 7.392], [0.948, 1.643, 6.148], [5.789, 10.11, 12.083], [6.027, 1.156, 9.967], [7.331, 5.355, 7.263], [4.086, 8.415, 16.237], [8.602, 1.874, 5.674], [3.686, 3.702, 10.098], [1.222, 7.476, 7.938], [6.362, 3.542, 5.614], [3.753, 7.246, 7.038], [2.174, 0.802, 6.828], [4.79, 6.234, 11.57], [5.979, 4.816, 6.544], [10.334, 9.829, 8.423], [5.356, 10.391, 7.713], [4.13, 4.898, 9.14], [1.809, 9.721, 6.8], [2.272, 8.674, 14.372], [4.49, 3.54, 12.946], [3.577, 0.885, 6.008], [9.286, 1.019, 10.385], [3.974, 0.215, 14.682], [8.955, 8.653, 12.56], [8.545, 7.534, 8.393], [8.246, 5.828, 23.282], [10.228, 7.073, 21.392], [2.995, 6.947, 23.578], [2.895, 7.175, 21.401], [8.601, 1.699, 19.322], [9.997, 1.695, 23.58], [9.762, 4.227, 20.78], [8.244, 8.354, 23.09], [9.943, 4.899, 17.768], [4.745, 4.363, 24.678], [4.736, 3.107, 23.095], [6.495, 8.32, 25.041], [2.994, 1.698, 23.58], [6.555, 4.576, 17.877], [6.497, 6.946, 23.573], [4.744, 9.612, 24.676], [2.998, 5.513, 25.108], [10.346, 10.314, 17.407], [1.107, 7.26, 19.183], [1.242, 8.353, 23.092], [10.335, 0.534, 19.195], [3.115, 0.767, 19.783], [2.955, 6.117, 19.239], [6.498, 5.512, 25.102], [1.243, 3.104, 23.097], [3.007, 2.291, 21.423], [4.987, 3.304, 20.96], [6.496, 1.696, 23.578], [9.996, 3.068, 25.05], [2.992, 8.32, 25.048], [6.495, 0.26, 25.105], [2.996, 0.262, 25.106], [4.744, 0.581, 23.286], [8.244, 3.104, 23.094], [4.53, 5.106, 20.034], [10.154, 5.829, 19.617], [8.294, 2.798, 20.986], [1.102, 3.16, 21.012], [4.535, 8.469, 20.984], [6.1, 7.316, 17.979], [1.598, 9.912, 19.436], [1.245, 9.609, 24.677], [8.246, 9.608, 24.675], [9.996, 0.258, 25.106], [6.171, 7.128, 21.242], [3.19, 9.926, 21.297], [5.741, 9.658, 19.827], [8.204, 4.439, 16.814], [10.004, 9.681, 20.614], [8.246, 0.579, 23.288], [5.199, 9.175, 17.866], [6.464, 5.942, 19.465], [9.994, 8.317, 25.044], [1.171, 8.509, 20.934], [6.883, 4.181, 20.509], [8.247, 4.362, 24.675], [6.475, 1.899, 21.474], [9.994, 5.511, 25.104], [3.699, 10.582, 17.995], [1.246, 4.36, 24.681], [4.552, 2.262, 19.383], [6.494, 3.071, 25.046], [8.343, 6.621, 19.382], [1.246, 0.577, 23.287], [1.247, 5.826, 23.288], [2.994, 3.071, 25.052], [9.997, 6.945, 23.575], [4.737, 8.356, 23.092], [10.103, 1.822, 21.489], [4.744, 5.83, 23.287], [4.69, 3.542, 14.507], [1.605, 4.736, 19.896], [8.467, 8.331, 16.411], [1.043, 0.095, 11.23], [5.31, 4.814, 12.254], [1.362, 1.941, 19.381], [6.432, 10.286, 16.811], [7.801, 2.692, 16.055], [1.834, 5.929, 14.555], [7.958, 8.715, 20.744], [1.715, 8.339, 11.987], [0.9, 0.763, 14.82], [6.086, 1.314, 14.87], [6.562, 1.786, 18.145], [5.269, 5.969, 16.12], [3.086, 5.751, 17.343], [8.688, 4.706, 13.212], [3.791, 7.978, 19.13], [1.881, 8.825, 17.396], [3.313, 6.573, 11.972], [7.192, 3.675, 10.064], [7.74, 5.722, 15.486], [2.027, 3.308, 17.191]]}, "run_times": ["melt and quench of 2 cells with the learned potential PET-MAD, 64 runs (165 atoms): 2,137 to 5,387 s each on 4 vCPUs (AMD EPYC, Intel Xeon).", "r²SCAN relaxation, 121 runs (165 atoms): 129 to 1,321 s each on 16 vCPUs (AMD EPYC, Intel Xeon).", "HSE06 single point, 4 runs (165 atoms): 450 to 978 s each on 16 vCPUs (AMD EPYC, Intel Xeon)."]}